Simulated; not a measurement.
{"formula": "Cd2P6O17", "space_group": "P2_1/c", "property": "point defect", "of": {"defect": "interstitial Li"}, "method": {"name": "HSE06 supercell at one k-point, with the atoms held where r²SCAN left them after a search in PBEsol, and corrected for its size", "program": "VASP 6.6.1, with our DFT code for the band gap and the permittivities, and pydefect 0.10.1 for the correction"}, "notes": ["Only its likeliest places were calculated, so a lower one may have been missed. Only the nearest neighbours are listed, so longer bonds may be left out.", "The remaining notes are on the crystal's structure and ground state.", "The gap in r²SCAN is typically 20 to 30% too narrow, by our tests."], "caution": "Some of these results are doubtful; see the notes after them.", "structure": {"cell": {"a": 5.518, "b": 18.145, "c": 7.64, "beta": 111.66}, "sites": [["Cd", "4e", 0.4042, 0.0722, 0.6421], ["P", "4e", 0.0064, 0.0299, 0.1948], ["P", "4e", 0.2123, 0.6773, 0.0269], ["P", "4e", 0.2354, 0.6689, 0.4216], ["O", "2a", 0, 0, 0], ["O", "4e", 0.0115, 0.1178, 0.1578], ["O", "4e", 0.0136, 0.1275, 0.5345], ["O", "4e", 0.1019, 0.7402, 0.4605], ["O", "4e", 0.2392, 0.5117, 0.279], ["O", "4e", 0.2654, 0.0113, 0.3423], ["O", "4e", 0.3228, 0.6875, 0.2538], ["O", "4e", 0.442, 0.6651, 0.9751], ["O", "4e", 0.4503, 0.6396, 0.5841]], "relaxed_in": "r²SCAN", "starting_structure": "a measured one from the Crystallography Open Database"}, "values": {"host_band_gap_eV": 6.45, "stable_charges": [1], "further_charges_may_be_stable": true, "transition_levels": []}, "ground_state": {"method": "r²SCAN", "program": "our DFT code", "energy_above_hull_meV_per_atom": 2, "magnetic_order": "none"}, "notes_on_the_results": {"notes": ["By its imaginary polar vibration the perfect crystal would distort at 0 K, and these numbers are for the undistorted form.", "Charges from +1 to −1 were calculated, in a supercell of 150 atoms whose images lie 10.9 Å apart. There, at one mean-value k-point, away from Γ, VASP relaxed seven defect structures with PBEsol, and then, with r²SCAN, the best at each charge that the defect held. A relaxation stops, often at its first step in the second functional, once it is predicted to gain under 4 meV more in the first or 8 meV in the second, and that gain is counted. One that runs out of steps may have up to 50 meV left. The size correction (after Kumagai and Oba) uses a static permittivity taken as 4.6 to 8.6 by axis. In our DFT code's perturbation theory with r²SCAN a polar vibration is imaginary, at 31i cm⁻¹, so the crystal has no static permittivity of its own, and that vibration is taken as real and very soft.", "VASP then ran HSE06 on three of the defect's structures and on the perfect cell, with the atoms held. Those are the states that were stable in r²SCAN or might become so, and the hybrid hasn't tested any other charge. The valence-band top is the perfect cell's highest level, moved by r²SCAN's step from its k-point to the true top, and the gap of 6.4 eV is HSE06's by our DFT code.", "The study in r²SCAN has these doubts. A charge more negative than 0 would be unusual for this defect, and isn't counted. Whether a charge more negative than +1 is stable isn't known, since that turns on an energy that this method can't give. The hybrid ran only on its structures, so a level beside a charge of −1 isn't settled here either.", "As the Fermi level rises through the gap, the defect's charge seems to go from +1 to −1. (+1/−1) isn't settled, and came out 5.47 eV above the valence-band top and 0.97 eV below the conduction-band bottom. It takes more than one electron at once (negative U), and there the charge 0 lies 0.20 eV higher.", "Counting from the valence-band top, the study from r²SCAN's energies, in the same gap, has (+1/−1) at 5.36 eV. Not all of that study's levels are settled.", "At a charge of +1, it has 4 O at 1.95 to 2.29 Å. At a charge of −1, it has 3 O at 1.82 to 1.86 Å, and one Cd atom has moved 1.9 Å away from it.", "At a charge of −1 the defect has more electrons than its kind usually holds. The extra electrons may be trapped on the host's atoms beside it, and no run shows whether they would be lower if trapped far away.", "HSE06 often makes so wide a gap too narrow, by a few tenths of an eV or, in the widest, by over 2 eV, so levels may lie further from one edge or both than is given, and one just inside the true gap may be missed."], "on_the_method": {"known_error": "This sort of defect wasn't checked systematically, but donors' levels deeper than 0.1 eV were 0.3 eV from measured ones on average, and anion vacancies' 0.5 eV."}}, "run_times": {"this_property": ["Our DFT code, r²SCAN single point (50 atoms, 16 k-points): 8 s on 16 vCPUs (AMD EPYC).", "Our DFT code, HSE06 single point with band energies (50 atoms, 10 k-points, bands at 3 k-points): 4.5 min on 32 vCPUs (Intel Xeon).", "Our DFT code, r²SCAN single point with band energies (50 atoms, 24 k-points, bands at 4 k-points): 15 s on 16 vCPUs (AMD EPYC).", "Our DFT code, r²SCAN DFPT Γ-point phonons, permittivity and Born charges with their ground state (50 atoms, 16 k-points, further k-points of its own for the field's response): 6.1 min on 16 vCPUs (Intel Xeon).", "pydefect, finite-size charge corrections, 11 runs: 2 to 5 s each on 4 vCPUs (AMD EPYC), summing to 35 s.", "Its runs, timed or not, include those on the perfect crystal, and the semilocal search for the defect's structures."]}}